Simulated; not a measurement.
{"formula": "NiMn2O6", "space_group": "P-31m", "property": "magnetic ground state among collinear orders", "method": {"name": "r²SCAN+U (U = 2.4 eV on Ni and 1.7 eV on Mn)", "program": "dft", "known_error": "On oxides and halides with a U in our tests, it told rightly whether a magnet has a net moment or is an antiferromagnet in 158 of 184, missed measured ordered moments by 0.3 μB on average, and gave an order to 10 of 11 that really have none. Its competing phases and elements may have used one too. Put on one zero, their energies agreed within 0.13 meV per atom in nine of ten, but about one magnetic run in fifty ended in another state."}, "notes": ["The moments are spins alone, and a site's is that within a sphere whose radius is about 0.4 of its atom's shortest bond.", "The polarisation is averaged over about 0.1 eV."], "caution": "Some of these results are doubtful; see the notes after them.", "structure": {"cell": {"a": 4.875, "c": 4.136}, "sites": [["Ni", "1a", 0, 0, 0], ["Mn", "2d", "1/3", "2/3", 0.5], ["O", "6k", 0.3525, 0, 0.257]], "relaxed_in": "r²SCAN+U (U = 2.4 eV on Ni and 1.7 eV on Mn)", "starting_structure": "a calculated one from the Open Quantum Materials Database"}, "values": {"magnetic_order": "ferrimagnetic", "kind_of_order_is_decided_in_this_method": true, "net_moment_μB_per_formula_unit": 2.0, "magnetisation_T": 0.27, "site_moments_μB": {"Ni": -1.76, "Mn": 2.52, "O": -0.32}, "spin_polarisation_at_fermi_level_percent": 100, "whole_band_gap_of_the_insulating_spin_eV": 2.76, "list_of_orders": [{"order": "the ground state's order (spins opposed in none of the Mn–Mn pairs at 2.81 Å and all of the Mn–Ni pairs at 3.50 Å)", "energy_meV_per_magnetic_atom": -81}, {"order": "parallel spins", "energy_meV_per_magnetic_atom": 0}, {"order": "spins opposed in all of the Mn–Mn pairs at 2.81 Å and half of the Mn–Ni pairs at 3.50 Å", "energy_meV_per_magnetic_atom": 31}]}, "ground_state": {"method": "r²SCAN+U", "program": "dft", "energy_above_hull_meV_per_atom": 139}, "notes_on_the_results": {"notes": ["By their coarse meshes of k-points, the list's energies can be several meV off.", "Another structure of this formula, one from the Materials Project in space group Cmce, lies 8 meV per atom below the crystal.", "Spins are parallel out to 2.81 Å, and opposed in all of the Mn–Ni pairs at 3.49 Å and in none of the Mn–Mn pairs at 4.14 Å.", "This is the lowest state found from 16 collinear starts. The list's distances and energies, per Ni or Mn atom, are from rougher runs with fewer k-points, on the structure relaxed from parallel spins. With the two compared states relaxed and with the full k-points, this state lies 82 meV per Ni or Mn atom below parallel spins. The list leaves out further states, from +31 up.", "The Ni and Mn ions lie on a symmetry axis and, by a rough count from the net moment, may have their d level partly filled, and no run started from a Jahn–Teller distortion that alternates from ion to ion. So r²SCAN+U could have missed a gap that needs such a distortion, or an order of the orbitals or charges.", "The electrons with a U may settle in several states, and this is the lowest that a search found in this cell.", "It is a half-metal, with its gap in the minority spin.", "The crystal comes out as a metal with its U, which suits insulators: a U favours moments, and an order of charges or orbitals that would open a gap can be missed."]}}